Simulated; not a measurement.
{"formula": "Sr2Nb2O7", "space_group": "Cmc2_1", "property": "the electronic and static permittivities, Born charges and optical vibrations at Γ", "method": {"name": "the dielectric response, starting from the crystal as relaxed in RPBE", "program": "our DFT code", "run_in": "RPBE", "as_run": ["Our DFT code calculated the response to a field and the vibrations at Γ by perturbation theory in RPBE, for the relaxed crystal."], "by_quantity": ["birefringence: RPBE, of the electrons alone, at long wavelengths; in size", "refractive index: RPBE, of the electrons alone, at long wavelengths"], "in_general": "Perturbation theory gives the electronic permittivity and, except in most magnets, the Born charges. Where it can't take the ground state's functional, another stands in. Harmonic vibrations give the ions' part. Against measurements, r²SCAN's electronic permittivity was typically 5% off (HSE06's 2%), at worst 31% high or 66% low, and the top frequency 3%. Across 120 crystals, r²SCAN's static permittivity was typically 4% off below 20, and 21% above. Our DFT code gives the electrons' response and force constants. A repeat uses VASP. Our own scripts take slopes where runs give only forces or Berry phases, impose symmetry and sum rules, find the modes, and apply Gonze and Lee's formulas."}, "notes": ["Our DFT code calculated the response to a field and the vibrations at Γ by perturbation theory in RPBE, for the relaxed crystal."], "caution": "Some of these results are doubtful; see the notes after them.", "structure": {"cell": {"a": 3.977, "b": 27.616, "c": 5.935}, "sites": [["Sr", "4a", 0, 0.0496, 0], ["Sr", "4a", 0, 0.2082, 0.425], ["Nb", "4a", 0, 0.3388, 0.4624], ["Nb", "4a", 0, 0.4396, 1.0076], ["O", "4a", 0, 0.0498, 0.5514], ["O", "4a", 0, 0.1507, 0.007], ["O", "4a", 0, 0.2862, 0.6697], ["O", "4a", 0, 0.3026, 0.2045], ["O", "4a", 0, 0.3883, 0.8164], ["O", "4a", 0, 0.4076, 0.3184], ["O", "4a", 0, 0.4901, 0.7816]], "relaxed_in": "RPBE", "starting_structure": "a measured one from the Crystallography Open Database"}, "values": {"electronic_permittivity": 4.44, "static_permittivity": null, "refractive_index": 2.107, "birefringence": 0.166, "lowest_optical_vibration_at_Γ_in_cm⁻¹": -17, "highest_vibration_at_Γ_without_the_longitudinal_shift_in_cm⁻¹": 826, "highest_vibration_at_Γ_with_the_longitudinal_shift_in_cm⁻¹": 844}, "notes_on_the_results": {"notes": ["Electronic permittivity ε∞, with the ions held: 4.84 along a, 4.14 along b and 4.33 along c, with a mean of 4.44. Well below the gap and above the vibrations, the mean gives a refractive index of 2.107, and the birefringence is 0.166.", "Born charges in e, as means over directions, with their range over an element's sites: Sr +2.49 to +2.81, Nb +6.17 to +6.39, O −2.94 to −2.07.", "The static permittivity is too unsure to count as a result. A polar vibration, at 9 cm⁻¹, is too near zero to tell whether the crystal would distort, since for such a vibration a real frequency under 24 cm⁻¹ can't be told from an imaginary one. As calculated, the static permittivity would be 3587 along a, 57.7 along b and 24.1 along c, with a mean of 1223.", "Optical vibrations at Γ, without the longitudinal shift, run from 17i to 826 cm⁻¹, and number 63. The lowest one's kinetic energy is 95% Nb, and the highest one's 88% O and 12% Nb. With the field that a long polar wave brings, the highest frequency in any direction is 844 cm⁻¹.", "By site, the lowest vibration's kinetic energy is 95% Nb1."], "on_the_method": {"caveats": ["The static permittivity is too unsure to count as a result. A polar vibration, at 9 cm⁻¹, is too near zero to tell whether the crystal would distort, since for such a vibration a real frequency under 24 cm⁻¹ can't be told from an imaginary one."]}}, "run_times": {"this_calculation": ["Our DFT code, RPBE DFPT Γ-point phonons, permittivity and Born charges with their ground state (22 atoms, 40 k-points, further k-points of its own for the field's response): 75 s on 16 vCPUs (Intel Xeon).", "Our DFT code, RPBE DFPT Γ-point phonons with their ground state (22 atoms, 120 k-points): 77 s on 16 vCPUs (AMD EPYC).", "Together these used 41 vCPU-minutes."]}}